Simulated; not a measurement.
{"formula": "ScCo4Sn", "space_group": "F-43m", "property": "electric field gradients and quadrupole couplings", "method": {"name": "r²SCAN", "program": "dft", "known_error": "In our tests on 74 crystals, none a known magnet or with a U, 83 quadrupole couplings lay typically 10% from the measured ones, but small ones can be far off, and in four salts with nearly degenerate d orbitals Fe's Mössbauer splittings were mostly 1.6 to 3 times too large."}, "notes": ["The gradients are for atoms at rest. Vzz is the tensor's principal value of largest size. A coupling is the size of eQVzz/h, for the isotope's tabulated quadrupole moment Q (Stone, IAEA, INDC(NDS)-0833, 2021).", "Spin–orbit coupling is left out, which can move the gradients at and beside Sn. In our tests it moved some heavy elements' by next to nothing, and Bi's in Bi₂Se₃ by over half.", "The gradients are those of the magnetic state, whose order, uneven filling of the orbitals or slight distortion can give a site a gradient or an asymmetry that the structure's symmetry forbids. Where it makes a site's atoms differ, the largest is given. An NQR line leaves out the hyperfine field of that order, which would split it.", "The remaining notes are on the crystal's structure and ground state.", "r²SCAN puts the magnetic metals Cr, Fe and Co too low in energy beside many of their compounds, so one that has been made can seem unstable, most of all where that element is among its competing phases.", "r²SCAN can give a metal moments that are too large, or that the real one lacks, and can choose the wrong order."], "values": {"sites": {"Sc": {"Vzz_1e21_V_per_m2": 0.0}, "Co": {"Vzz_1e21_V_per_m2": -4.67, "asymmetry": 0.0, "Vzz_axis": "along ⟨111⟩", "isotope": "59Co", "quadrupole_coupling_size_MHz": 47.4, "highest_NQR_line_MHz": 10.2}, "Sn": {"Vzz_1e21_V_per_m2": 0.0}}}, "structure": {"cell": {"a": 6.932}, "sites": [["Sc", "4a", 0, 0, 0], ["Co", "16e", 0.6261, 0.6261, 0.6261], ["Sn", "4c", 0.25, 0.25, 0.25]], "relaxed_in": "r²SCAN", "starting_structure": "a calculated one from the Alexandria database"}, "ground_state": {"method": "r²SCAN", "program": "dft", "energy_above_hull_meV_per_atom": 56, "magnetic_order": "ferromagnetic"}, "notes_on_the_results": {"notes": ["Among the atoms of Co, Vzz lies along 4 different directions.", "By Löwdin's projections, Co's d orbitals hold 7.76 electrons, and dxy + dx²−y² − (dxz + dyz)/2 − dz² is +0.11, with z along the axis of Vzz. These counts move charge from anions to cations, so they compare only between sites with like neighbours, and to about 0.03 electron. A positive imbalance makes Vzz more positive, but uneven p orbitals, which aren't counted, often outweigh it."]}, "run_times": {"this_property": ["r²SCAN single point with electric field gradients (6 atoms, 17×17×17 k-mesh, spin-polarised): 53 s on 16 vCPUs (Intel Xeon).", "r²SCAN single point with electric field gradients (6 atoms, 13×13×13 k-mesh, spin-polarised): 87 s on 4 vCPUs (Intel Xeon).", "r²SCAN single point (6 atoms, 1,024 k-points, spin-polarised): 69 s on 4 vCPUs (Intel Xeon).", "Together these used 25 vCPU-minutes."]}}